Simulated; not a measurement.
{"formula": "PdGa", "space_group": "P2_13", "property": "sound speeds, the Debye temperature, and rough estimates of the thermal conductivity", "method": {"name": "Christoffel's equation for sound, starting from the crystal as relaxed in rVV10", "program": "VASP 6.6.1", "run_in": "rVV10", "by_quantity": ["Debye temperature, longitudinal speed of sound, transverse speed of sound: rVV10, from the elastic constants"], "in_general": "The elastic constants, from strained cells in the ground state's own method, give the speeds and the Debye temperature. Cahill's model gives the conductivity of a glass, and Slack's formula a rough one for the crystal, with no scattering calculated and the anharmonicity guessed from Poisson's ratio. In our test on 51 measured crystals, with r²SCAN's elastic constants, Slack's was typically off by a factor of 2.6, either way. The ground state's own program gives the stresses. Our own scripts fit the elastic constants to them, and apply the published formulas."}, "structure": {"cell": {"a": 5.007}, "sites": [["Pd", "4a", 0.359, 0.359, 0.359], ["Ga", "4a", 0.6573, 0.6573, 0.6573]], "relaxed_in": "rVV10", "starting_structure": "a measured one from the Crystallography Open Database"}, "values": {"longitudinal_sound_speed_of_a_polycrystal_in_km/s": 4.37, "shear_sound_speed_of_a_polycrystal_in_km/s": 2.2, "Debye_mean_of_the_sound_speeds_in_km/s": 2.47, "highest_sound_speed_in_any_direction_in_km/s": 4.4, "lowest_sound_speed_in_any_direction_in_km/s": 2.17, "acoustic_impedance_of_a_polycrystal_in_MRayl": 40.7, "Debye_temperature_from_the_elastic_constants_in_K": 294, "least_lattice_thermal_conductivity_at_300_K_by_Cahill's_model_in_W/(m_K)": 0.72, "lattice_thermal_conductivity_at_300_K_by_Slack's_formula_in_W/(m_K)": null}, "notes_on_the_results": {"notes": ["Sound, from the elastic constants by VASP's rVV10: in a polycrystal 4.37 km/s lengthwise and 2.20 in shear, from a bulk modulus of 118 GPa, a shear modulus of 45.3 GPa and a density of 9.32 g/cm³. Its acoustic impedance is 40.7 MRayl.", "The three waves' speeds in km/s are 4.40, 2.17 and 2.17 along a. Over all directions they range from 2.17 to 4.40.", "Debye temperature: 294 K, from a mean speed of 2.47 km/s, which is over the single crystal's directions and weights the slowest waves most.", "Cahill's model gives 0.72 W/(m K) at 300 K for the conductivity that its lattice would have as a glass, which is roughly the least that it could have.", "In rVV10 it is a metal, whose electrons carry and scatter heat, so Slack's estimate is left out."]}, "run_times": {"this_calculation": ["The learned potential PET-OMat, finite-difference Hessian to precondition DFT's relaxation, 2 runs (8 atoms): 12 s each on 4 vCPUs (AMD EPYC).", "VASP, rVV10 relaxation in a fixed cell for the elastic constants, 2 runs (8 atoms, 14×14×14 k-mesh, 3 steps): 65 to 69 min each on 16 vCPUs (AMD EPYC).", "Together these used 36 vCPU-hours."]}}